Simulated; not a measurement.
{"formula": "Na2Zn(CO3)2", "space_group": "R-3", "property": "electric field gradients and quadrupole couplings", "method": {"name": "r²SCAN", "program": "dft", "known_error": "In our tests on 74 crystals, 83 quadrupole couplings of various elements lay typically 10% from the measured ones, and within 25% four times in five, though small ones can be far off."}, "notes": ["The gradients are for atoms at rest. Vzz is the tensor's principal value of largest size. A coupling is the size of eQVzz/h, for the isotope's tabulated quadrupole moment Q (Stone, IAEA, INDC(NDS)-0833, 2021).", "The remaining notes are on the crystal's structure and ground state.", "The gap in r²SCAN is typically 20 to 30% too narrow, by our tests."], "caution": "Some of these results are doubtful; see the notes after them.", "values": {"sites": {"Na": {"Vzz_1e21_V_per_m2": 0.024, "asymmetry": 0.0, "Vzz_axis": "along c", "isotope": "23Na", "quadrupole_coupling_size_MHz": 0.06, "highest_NQR_line_MHz": 0.03}, "Zn": {"Vzz_1e21_V_per_m2": -0.019, "asymmetry": 0.0, "isotope": "67Zn", "quadrupole_coupling_size_MHz": 0.055, "highest_NQR_line_MHz": 0.016}, "C": {"Vzz_1e21_V_per_m2": 3.07, "asymmetry": 0.0}, "O": {"Vzz_1e21_V_per_m2": -12.9, "asymmetry": 0.99, "isotope": "17O", "quadrupole_coupling_size_MHz": 7.96, "highest_NQR_line_MHz": 2.11}}}, "structure": {"cell": {"a": 4.918, "c": 16.318}, "sites": [["Na", "6c", 0, 0, 0.1938], ["Zn", "3a", 0, 0, 0], ["C", "6c", 0, 0, 0.4094], ["O", "18f", 0.0462, 0.441, 0.2554]], "relaxed_in": "r²SCAN", "starting_structure": "a calculated one, made by putting other elements into a structure from the Materials Project or the Crystallography Open Database and relaxing it with the learned potential PET-OMat"}, "ground_state": {"method": "r²SCAN", "program": "dft", "energy_above_hull_meV_per_atom": 2, "magnetic_order": "none"}, "notes_on_the_results": {"notes": ["Where the asymmetry is near 1, Vzz's sign and axis say little."]}, "run_times": {"this_property": ["r²SCAN single point with electric field gradients (11 atoms, 432 k-points): 23 s on 4 vCPUs (Intel Xeon)."]}}